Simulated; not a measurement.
{"formula": "Mg2CuAu3", "space_group": "Cmmm", "property": "Bader charges", "method": {"name": "r²SCAN, with Bader's analysis of the density", "program": "our DFT code", "known_error": "In our tests on over 100 crystals, our DFT code's and VASP's mean charges of an element differed by 0.01 e in the median, and by about 0.3 e at most, in perchlorates, where our DFT code's match a calculation with all the electrons."}, "notes": ["Sites are numbered by element in the order of the structure's list, and are given only where an element's atoms differ by 0.05 e or more.", "A Bader charge is not an oxidation state: in a salt it's usually smaller, and in an alloy it also counts how the atoms share the space.", "Our own script averages the atoms' charges, and gives any maximum of the density on a bond between two like atoms of a non-metal or metalloid to those atoms.", "Electrons between the atoms, as in an electride, count as an atom's unless the density has a maximum there.", "The values leave out spin–orbit coupling."], "structure": {"cell": {"a": 4.529, "b": 13.603, "c": 6.381}, "sites": [["Mg", "2a", 0, 0, 0], ["Mg", "2d", 0, 0, 0.5], ["Mg", "4i", 0, 0.3349, 0], ["Cu", "4j", 0, 0.3397, 0.5], ["Au", "4l", 0, 0.5, 0.2529], ["Au", "8n", 0, 0.1729, 0.2652]], "relaxed_in": "r²SCAN", "starting_structure": "a calculated one from the Alexandria database"}, "values": {"mean_charges_e": {"Mg": 1.63, "Cu": 0.28, "Au": -1.18}, "charges_of_unlike_sites_e": {"Au1": -1.35, "Au2": -1.09}, "mean_basin_volumes_Å3": {"Mg": 5.5, "Cu": 11.9, "Au": 25.1}}, "ground_state": {"method": "r²SCAN", "program": "our DFT code", "energy_above_hull_meV_per_atom": 19, "magnetic_order": "none"}, "run_times": {"this_property": ["Our DFT code, r²SCAN single point with Bader charges (12 atoms, 432 k-points): 66 s on 4 vCPUs (Intel Xeon)."]}}